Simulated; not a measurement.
{"material": "amorphous Ge₃₃S₃₁Te₂₉Se₇", "family": "infrared chalcogenide glasses", "design": {"base": "Ge", "second": "S", "second_percent": 31, "third": "Se", "third_percent": 7, "fourth": "Te", "fourth_percent": 29}, "nominal_atomic_percent": {"Ge": 33.0, "S": 31.0, "Se": 7.0, "Te": 29.0}, "method": "One cell of this glass, which learned potentials quenched from the melt and DFT then relaxed. One cell's values scatter about the glass's. The melts were cooled under a load, which was chosen to bring six trial glasses near their measured densities. So fast a quench leaves more disorder than a real glass has, and the composition may really crystallise or unmix. VASP then calculated the cells in r²SCAN+rVV10 at one k-point, without spin. A cell counts as relaxed if no force is over 0.15 eV/Å. A learned potential proposes how the ions follow a strain or a field, and directions in which it slides are pinned. That can leave one cell's modulus a fifth too high. The moduli are Voigt's averages, an upper bound. Neighbours are counted within 0.4 Å of the sum of their covalent radii but not across four-membered rings, and their means are over the atoms. The mean bond length averages each kind of bond's median. The formation energy is from the elements' crystals and molecules, whose runs had their own cutoff and k-meshes, with no correction. The electrons' responses are plain r²SCAN's. The spectrum is of independent electrons on a finer mesh, with the empty bands raised by HSE06's shift. Tauc's line is fitted where α is 100,000 to 400,000 per cm. The index is at 1550 nm, from that spectrum alone. The index leaves out the defects' absorption, below the Tauc gap or under 0.25 eV in r²SCAN. A nearly gapless cell's index can be a fifth from the others'.", "check_against_measurements": {"summary": "Against measurements on chalcogenide films and glasses, this method's mean error, and its root-mean-square error in a change, were: density 3% low and 4% (32 cases, and 1 with no value); Young's modulus 14% low and 20% (32 cases); index 7% high and 11% (18 cases); dielectric constant κ 4% high and 24% (8 cases, and 2 with no value); Tauc gap 22% low and 29% (27 cases). Over amorphous materials of all sorts, they were 1% high and 2% for 50 bond lengths, and 1% high and 13% for 53 coordination numbers. Between like materials the Tauc gap did no better than predicting no change. There were too few cases to judge dielectric constant κ. No formation energy or thermal conductivity was compared.", "properties": {"density": {"bar": "met", "least_change_taken_as_resolved": "10%"}, "Young's modulus": {"bar": "missed, with an error in a change of 20%, against a bar of 13% and 44% for predicting no change", "least_change_taken_as_resolved": "22%"}, "refractive index": {"bar": "missed, with an error in a change of 11%, against a bar of 3.5% and 22% for predicting no change", "least_change_taken_as_resolved": "13%"}, "mean bond length": {"bar": "missed, with an error in a change of 2.7% among films, against a bar of 2% and 22% for predicting no change", "least_change_taken_as_resolved": "4%"}, "mean coordination number": {"bar": "missed, with an error in a change of 13% (15% among films), against a bar of 10% and 69% for predicting no change", "least_change_taken_as_resolved": "17%"}}, "failed": {"Tauc gap, between like materials": "an error in a change of 29%, against a bar of 9% and 24% for predicting no change"}}, "atoms_in_the_cell": {"Ge": 33, "S": 31, "Se": 7, "Te": 29}, "density_g_per_cm3": 4.153, "youngs_modulus_gpa": 18.875, "mean_coordination": 2.68, "mean_bond_length_angstrom": 2.432, "formation_energy_ev_per_atom": -0.123, "static_dielectric_constant": 12.941, "refractive_index": 3.138, "tauc_gap_ev": 0.637, "bulk_modulus_gpa": 12.39, "shear_modulus_gpa": 7.574, "electronic_dielectric_constant": 8.636, "hse06_gap_between_levels_at_gamma_ev": 0.93, "failures": [], "structure_from_the_learned_potential": {"cubic_cell_side_angstrom": 14.544, "positions_angstrom": {"Ge": [[6.23, 6.888, 4.187], [10.947, 9.719, 12.214], [6.885, 7.181, 1.207], [8.719, 1.248, 4.779], [9.04, 8.374, 9.051], [2.524, 5.523, 12.107], [10.864, 9.096, 7.44], [11.523, 12.802, 13.459], [13.685, 12.962, 1.862], [11.853, 3.998, 10.011], [2.316, 1.705, 11.903], [2.008, 13.998, 3.539], [0.925, 10.685, 1.554], [7.057, 10.745, 0.908], [11.644, 4.322, 14.119], [12.346, 7.253, 10.986], [4.036, 0.381, 6.159], [3.319, 9.18, 10.198], [6.039, 1.366, 11.689], [4.027, 7.894, 6.677], [6.527, 13.928, 0.201], [13.683, 1.1, 10.31], [10.85, 1.481, 12.228], [12.749, 11.901, 10.295], [4.585, 11.366, 1.325], [6.36, 0.969, 8.107], [13.811, 4.829, 2.488], [13.221, 7.253, 5.046], [2.212, 3.457, 0.329], [13.291, 9.191, 7.973], [8.604, 4.847, 5.633], [5.677, 4.422, 13.245], [6.96, 14.381, 3.78]], "S": [[4.093, 0.34, 11.812], [6.379, 4.849, 5.025], [12.817, 8.704, 12.719], [13.043, 1.486, 12.425], [14.205, 13.955, 3.749], [7.18, 12.113, 13.668], [7.957, 14.53, 1.804], [7.107, 1.219, 13.619], [13.097, 3.34, 0.951], [1.271, 5.245, 13.916], [2.494, 3.684, 10.831], [0.924, 12.677, 0.503], [10.446, 10.905, 14.022], [13.372, 10.777, 2.296], [14.203, 10.264, 9.735], [10.001, 13.974, 12.303], [5.987, 8.494, 5.728], [13.686, 3.033, 9.185], [1.236, 0.383, 10.464], [12.523, 5.017, 12.027], [1.358, 1.619, 13.906], [2.129, 13.893, 5.896], [8.129, 7.324, 3.079], [5.717, 13.655, 6.998], [7.348, 8.85, 14.312], [10.104, 2.707, 13.95], [4.427, 13.581, 0.864], [4.524, 6.28, 12.808], [13.438, 12.386, 12.368], [6.145, 3.532, 11.221], [10.714, 11.001, 10.384]], "Se": [[7.309, 0.138, 10.124], [10.06, 2.49, 10.264], [9.691, 7.811, 11.411], [10.734, 7.589, 5.617], [12.897, 4.768, 4.636], [4.543, 3.01, 0.234], [11.812, 14.021, 0.919]], "Te": [[4.505, 7.052, 2.247], [10.691, 6.475, 0.594], [5.71, 8.106, 10.499], [8.438, 2.354, 7.12], [8.795, 11.015, 2.816], [11.212, 1.371, 4.178], [1.39, 7.528, 10.968], [7.094, 10.081, 9.125], [8.327, 5.891, 8.578], [11.195, 5.698, 8.129], [2.384, 6.918, 4.9], [9.321, 3.233, 3.218], [1.269, 8.446, 0.348], [2.906, 4.497, 6.295], [14.209, 6.814, 7.603], [3.977, 2.045, 8.172], [3.082, 11.34, 11.651], [7.035, 11.913, 4.671], [10.923, 11.484, 6.303], [1.626, 3.715, 2.817], [13.285, 7.292, 1.646], [3.736, 9.783, 13.843], [7.846, 5.078, 0.025], [13.57, 10.735, 5.902], [2.852, 11.054, 3.356], [4.355, 5.89, 8.298], [3.0, 10.023, 7.758], [4.973, 1.49, 4.005], [12.489, 13.959, 8.755]]}}, "structure_relaxed_by_dft": {"cubic_cell_side_angstrom": 14.512, "positions_angstrom": {"Ge": [[6.322, 6.88, 4.209], [10.905, 9.658, 12.266], [6.929, 7.126, 1.147], [8.729, 1.452, 4.621], [8.967, 8.34, 9.111], [2.405, 5.404, 12.135], [10.791, 9.014, 7.498], [11.457, 12.766, 13.431], [13.664, 12.798, 1.805], [11.774, 4.044, 10.146], [2.266, 1.61, 11.86], [1.924, 14.069, 3.422], [1.01, 10.541, 1.57], [7.047, 10.783, 0.897], [11.621, 4.304, 14.264], [12.352, 7.203, 11.102], [3.982, 0.554, 5.997], [3.2, 9.135, 10.26], [5.959, 1.345, 11.501], [4.065, 7.931, 6.648], [6.545, 13.996, 0.096], [13.587, 1.08, 10.304], [10.79, 1.486, 12.299], [12.667, 11.858, 10.309], [4.638, 11.476, 1.301], [6.357, 0.964, 7.982], [13.956, 4.777, 2.58], [13.181, 7.204, 5.017], [2.215, 3.271, 0.359], [13.235, 9.177, 7.976], [8.765, 4.848, 5.79], [5.703, 4.368, 13.087], [6.992, 14.485, 3.688]], "S": [[4.054, 0.252, 11.697], [6.523, 4.883, 5.137], [12.787, 8.688, 12.825], [12.993, 1.471, 12.427], [14.117, 13.815, 3.706], [7.17, 12.133, 13.586], [7.982, 0.096, 1.695], [7.112, 1.274, 13.401], [13.131, 3.311, 1.052], [1.22, 5.081, 13.985], [2.309, 3.596, 10.812], [0.957, 12.521, 0.475], [10.381, 10.886, 14.042], [13.382, 10.612, 2.262], [14.139, 10.246, 9.752], [9.94, 13.94, 12.276], [6.03, 8.535, 5.725], [13.507, 3.008, 9.171], [1.168, 0.334, 10.376], [12.557, 4.974, 12.147], [1.329, 1.45, 13.865], [2.006, 14.169, 5.772], [8.172, 7.359, 3.038], [5.579, 13.679, 6.835], [7.33, 8.88, 14.274], [10.147, 2.604, 14.119], [4.451, 13.677, 0.823], [4.39, 6.21, 12.725], [13.389, 12.347, 12.364], [5.905, 3.459, 10.921], [10.641, 10.947, 10.426]], "Se": [[7.238, 0.052, 9.987], [9.897, 2.641, 10.448], [9.672, 7.744, 11.458], [10.623, 7.523, 5.642], [13.046, 4.708, 4.738], [4.523, 2.961, 0.189], [11.824, 13.958, 0.914]], "Te": [[4.555, 6.979, 2.301], [10.569, 6.368, 0.778], [5.595, 8.04, 10.555], [8.557, 2.194, 7.115], [8.828, 11.105, 2.769], [11.209, 1.605, 4.007], [1.293, 7.359, 10.869], [7.025, 10.045, 9.22], [8.285, 5.864, 8.663], [11.189, 5.751, 8.219], [2.418, 7.002, 4.829], [9.343, 3.556, 3.193], [1.469, 8.282, 0.438], [3.05, 4.522, 6.105], [14.2, 6.81, 7.605], [4.024, 2.177, 8.06], [2.857, 11.317, 11.672], [7.042, 12.023, 4.596], [10.88, 11.434, 6.353], [1.64, 3.366, 2.894], [13.59, 7.179, 1.633], [3.808, 9.868, 13.8], [8.032, 5.234, 14.224], [13.526, 10.723, 5.9], [2.98, 11.115, 3.341], [4.317, 5.91, 8.262], [2.988, 10.006, 7.799], [4.912, 1.552, 3.781], [12.335, 13.921, 8.783]]}}, "run_times": ["melt and quench on a learned NEP in LAMMPS, and an anneal on PET-MAD-S 1.6, 6 runs (100 atoms): 1,180 to 1,646 s each on 4 vCPUs (AMD EPYC, Intel Xeon).", "r²SCAN+rVV10 relaxation in VASP, 6 runs (100 atoms): 766 to 3,924 s each on 16 vCPUs (AMD EPYC, Intel Xeon).", "r²SCAN response to a field in VASP, 4 runs (100 atoms): 1,751 to 3,353 s each on 16 vCPUs (AMD EPYC, Intel Xeon).", "r²SCAN+rVV10 force constants in VASP, 3 runs (100 atoms): 588 to 945 s each on 16 vCPUs (AMD EPYC, Intel Xeon).", "r²SCAN+rVV10 elastic constants in VASP, 6 runs (100 atoms): 1,063 to 2,094 s each on 16 vCPUs (AMD EPYC, Intel Xeon).", "HSE06 levels in VASP, 4 runs (100 atoms): 194 to 252 s each on 16 vCPUs (AMD EPYC).", "r²SCAN optical spectrum in VASP, 4 runs (100 atoms): 437 to 1,415 s each on 16 vCPUs (AMD EPYC, Intel Xeon)."]}